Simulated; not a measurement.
{"formula": "K4Cu3PdF12", "space_group": "Im-3m", "property": "magnetic ordering temperature, exchange couplings and magnons", "method": {"name": "r²SCAN+U (U = 3 eV on Cu) fit to collinear orders' energies, with a classical Monte Carlo", "program": "The DFT code and UppASD 6.0.2", "known_error": "Our tests had too few crystals with such spins to give its error."}, "notes": ["These values belong to the calculated collinear order, which may well not be the real one, and another order would have others.", "The couplings are from the energies of collinear orders, with the relaxed crystal held. 13 runs were made, in cells of up to 40 atoms. The k-meshes have 18 to 32 points.", "The Curie–Weiss temperature is much rougher than an ordering temperature, and can have the wrong sign where couplings compete.", "With a U the couplings and magnons may still be too strong. Classical spins order too low, which can hide that in the temperature.", "The remaining notes are on the crystal's structure and ground state.", "r²SCAN+U can choose the wrong magnetic order, or give one to a crystal that really has none.", "Where Cu is beyond divalent, the gap and the moments can be false: r²SCAN with a U gave both to LaCuO₃, whose films are paramagnetic metals (Wang et al., arXiv:2504.07369, 2025)."], "caution": "Some of these results are doubtful; see the notes after them.", "values": {"neel_temperature_K": null}, "structure": {"cell": {"a": 8.165}, "sites": [["K", "8c", 0.25, 0.25, 0.25], ["Cu", "6b", 0, 0.5, 0.5], ["Pd", "2a", 0, 0, 0], ["F", "12d", 0.25, 0, 0.5], ["F", "12e", 0.2635, 0, 0]], "relaxed_in": "r²SCAN+U (U = 3 eV on Cu)", "starting_structure": "a calculated one from the Alexandria database"}, "ground_state": {"method": "r²SCAN+U", "program": "dft", "energy_above_hull_meV_per_atom": 26, "magnetic_order": "antiferromagnetic", "kind_of_order_is_decided_in_this_method": false}, "notes_on_the_results": {"notes": ["Without a U, this fit gave KCuF₃ five times its measured temperature, so with spins on Cu none of the figures below is given as a value.", "They are fitted to E = −Σ J e·e over pairs of unit vectors, so a positive J favours parallel spins. There are 7 couplings, out to 8.2 Å, which take in those of longer bonds. Of the couplings, 4 are too small to tell from none, and taken as none. The fit has no separate term for 2 bonds within that reach, the shortest at 8.16 Å, so their couplings are either missing or taken in by others. The fit misses the energies by 0.46 meV per spin, where those energies span 130 meV per spin. The spins are Cu 1.0 and Pd 2.0 μB, by the orders' net moments.", "The chief couplings in meV, each with the first atom's number of such neighbours and how their spins lie: Cu–Pd −41.8 (2 at 4.08 Å, opposed); Cu–Cu −0.41 (8 at 5.77 Å, parallel), −1.4 (2 at 8.16 Å, parallel).", "All of one atom's couplings add up to: Cu +77.5, Pd +251 meV. In such a sum each counts as positive where it favours this order. In the model, parallel spins lie 125 meV per spin above this order, with the structure held.", "In the model this order is stable against every small turn, so no spiral, canting or other order lies lower.", "In a classical Monte Carlo (UppASD) it orders at 273 K, against 549 K in mean field. The Curie–Weiss temperature is −565 K for these classical spins.", "Magnons, by UppASD's linear spin-wave theory without anisotropy: their band is 251 meV wide, and a softer mode lies below the long waves, so no speed is given for them.", "With the same couplings, quantum spins that all had one S would have mean-field and Curie–Weiss temperatures (S + 1)/S times as large as these classical ones. But the model's moments differ in size, and if the real spins do too, no such factor holds.", "The remaining notes are on the crystal's structure and ground state.", "The magnetic order is undecided, since a last start reached a state below the one that is given, and no other orders were tried there.", "In rougher runs, whose k-points may differ, another magnetic order lies only 1.0 meV per Cu or Pd atom above the one that is given, and has a gap in r²SCAN+U that is about 0.4 eV narrower.", "Relaxed from bonds that are long and short in turn from ion to ion, which the starting structure's symmetry forbids, the crystal reaches a state with opposed spins that lies 53 meV per Cu or Pd atom below the state that is given, with a gap of about 1.1 eV. That shifts atoms by up to 0.17 Å, and the gain includes any tilts or other moves that come with it. So it would distort, and the values are the undistorted crystal's.", "The crystal has moments on Pd, which has no U, and in our tests on such compounds the gap in r²SCAN+U was typically a third of HSE06's."]}, "run_times": {"this_property": ["r²SCAN+U single point, 7 runs (spin-polarised): from 17 s (20 atoms, 32 k-points) to 36 s (40 atoms, 3×3×3 k-mesh) on 4 vCPUs (Intel Xeon), summing to 3.0 min.", "r²SCAN+U single point, 6 runs (40 atoms, spin-polarised): from 9 s (3×3×3 k-mesh) to 57 s (18 k-points) on 16 vCPUs, summing to 3.3 min.", "UppASD, classical Heisenberg Monte Carlo temperature scan with the model's ground state and spin waves (8 spins and 42 couplings per cell, supercells of some thousands of spins): 14 s on 16 vCPUs (Intel Xeon).", "Together these used 69 vCPU-minutes."]}}